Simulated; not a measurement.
{"formula": "GdRu2", "space_group": "P6_3/mmc", "property": "a calculation that gave no result", "of": "relaxed structure and ground state", "method": {"name": "r²SCAN", "program": "ABINIT 10.8.3", "in_general": "The crystal is relaxed with density functional theory in ABINIT, a plane-wave PAW code, using r²SCAN, a meta-GGA functional, with spin. DFT starts from a learned potential's guess (PET-MAD or PET-OMat) where that lies near the starting structure, and from the starting structure too where the guess goes far. A few collinear magnetic orders are tried wherever a moment survives, and the relaxation keeps the starting symmetry unless such an order lowers it. All this is at 0 K, for perfectly ordered crystals, without zero-point energy, spin–orbit coupling, a Hubbard U or long-range dispersion forces. ABINIT's PAW files are the JTH set, which was made with PBE."}, "notes": ["Its times may leave out other runs that it had begun."], "structure": {"relaxed_in": null, "starting_structure": "a calculated one from the Open Quantum Materials Database", "before_relaxation": {"space_group": "P6_3/mmc", "cell": {"a": 5.271, "c": 8.945}, "sites": [["Gd", "4f", "1/3", "2/3", 0.0667], ["Ru", "2a", 0, 0, 0], ["Ru", "6h", 0.8298, 0.6596, 0.25]]}}, "notes_on_the_results": {"notes": ["It was stopped before it finished."]}, "run_times": {"this_calculation": ["ABINIT, r²SCAN single point, 48 runs (12 atoms, spin-polarised): from 7.7 min (32 k-points, light settings) to 6.1 h (144 k-points, light settings) on 16 vCPUs, summing to 133 h.", "The learned potential PET-OMat, finite-difference Hessian to precondition DFT's relaxation, 4 runs (12 atoms): 10 to 18 s each on 4 vCPUs (AMD EPYC), summing to 52 s.", "ABINIT, r²SCAN relaxation, 4 runs (12 atoms, spin-polarised): from 36 min to 3.3 h (both of those: 144 k-points, 3 steps) on 16 vCPUs, summing to 7.3 h.", "ABINIT, r²SCAN single point, with its SCF unconverged, 6 runs (12 atoms, 144 k-points, spin-polarised, light settings): 5.5 to 7.7 h each on 16 vCPUs, summing to 39 h.", "ABINIT, r²SCAN single point, unfinished, 9 runs (spin-polarised, light settings): from 8.0 h (24 atoms, 72 k-points) to 8.0 h (12 atoms, 144 k-points) on 16 vCPUs, summing to 72 h.", "ABINIT, check of an input that wasn't run, unfinished, 3 runs: 1 to 3 s each on 16 vCPUs, summing to 7 s.", "Together these used 4029 vCPU-hours."]}}